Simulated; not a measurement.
{"formula": "PaBr5", "space_group": "P2_1/c", "property": "Bader charges", "method": {"name": "r²SCAN+rVV10, with Bader's analysis of the density", "program": "our DFT code", "known_error": "In our tests on over 100 crystals, our DFT code's and VASP's mean charges of an element differed by 0.01 e in the median, and by about 0.3 e at most, in perchlorates, where our DFT code's match a calculation with all the electrons."}, "notes": ["Sites are numbered by element in the order of the structure's list, and are given only where an element's atoms differ by 0.05 e or more.", "A Bader charge is not an oxidation state: in a salt it's usually smaller, and in an alloy it also counts how the atoms share the space.", "Our own script averages the atoms' charges, and gives any maximum of the density on a bond between two like atoms of a non-metal or metalloid to those atoms.", "The values leave out spin–orbit coupling.", "The remaining notes are on the crystal's structure and ground state.", "Few compounds of Pa have been made, so a missing competing phase is likelier than usual.", "Where empty 5f levels set the gap, that in r²SCAN+rVV10 can be far narrower than a hybrid functional's, and we haven't tested it against measurement.", "With spin–orbit coupling a gap in r²SCAN+rVV10 is usually too narrow, so it needn't be nearer the real one than the gap without."], "structure": {"cell": {"a": 8.52, "b": 11.209, "c": 12.146, "beta": 133.34}, "sites": [["Pa", "4e", 0.2208, 0.1387, 0.1667], ["Br", "4e", 0, 0.6265, 0.2529], ["Br", "4e", 0.186, 0.6178, 0.6427], ["Br", "4e", 0.1933, 0.1262, 0.6457], ["Br", "4e", 0.4092, 0.1251, 0.0616], ["Br", "4e", 0.4035, 0.6252, 0.0502]], "relaxed_in": "r²SCAN+rVV10", "starting_structure": "a calculated one from the Materials Project"}, "values": {"mean_charges_e": {"Pa": 2.42, "Br": -0.48}, "charges_of_unlike_sites_e": {"Br1": -0.46, "Br2": -0.54, "Br3": -0.47, "Br4": -0.47, "Br5": -0.48}, "mean_basin_volumes_Å3": {"Pa": 19.1, "Br": 38.2}}, "ground_state": {"method": "r²SCAN+rVV10", "program": "our DFT code", "energy_above_hull_meV_per_atom": 0, "magnetic_order": "none"}, "run_times": {"this_property": ["Our DFT code, r²SCAN+rVV10 single point with Bader charges (24 atoms, 54 k-points): 63 s on 16 vCPUs (AMD EPYC)."]}}